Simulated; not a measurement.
{"formula": "Ba2Nd2Cu2Ti2O11", "space_group": "P4/mmm", "property": "electric field gradients and quadrupole couplings", "method": {"name": "r²SCAN+U (U = 3 eV on Cu and 1.4 eV on Ti)", "program": "our DFT code", "known_error": "In our tests on 74 crystals, none a known magnet or with a U, 83 quadrupole couplings lay typically 10% from the measured ones, but small ones can be far off, and in four salts with nearly degenerate d orbitals Fe's Mössbauer splittings were mostly 1.6 to 3 times too large."}, "notes": ["The gradients are for atoms at rest. Vzz is the tensor's principal value of largest size. A coupling is the size of eQVzz/h, for the isotope's tabulated quadrupole moment Q (Stone, IAEA, INDC(NDS)-0833, 2021). A site's number counts its element's sites in the structure's order.", "The gradients are those of the magnetic state, whose order, uneven filling of the orbitals or slight distortion can give a site a gradient or an asymmetry that the structure's symmetry forbids. Where it makes a site's atoms differ, the largest is given. An NQR line leaves out the hyperfine field of that order, which would split it.", "Any hyperfine field from the 4f moments of Nd is left out.", "The remaining notes are on the crystal's structure and ground state.", "Nd is calculated as trivalent, with its 4f electrons held in the core, so their moment and levels are left out. Its PAW file is pslibrary's, regenerated with an added f projector that was set by agreement with VASP.", "In our tests on ten oxides and oxychlorides of divalent Cu, the gap in r²SCAN with a U missed measured ones by 0.4 eV on average, and was from 1.0 too narrow to 0.4 too wide.", "r²SCAN+U can choose the wrong magnetic order, or give one to a crystal that really has none."], "caution": "Some of these results are doubtful; see the notes after them.", "values": {"sites": {"Ba": {"Vzz_1e21_V_per_m2": 4.64, "asymmetry": 0.0, "isotope": "137Ba", "quadrupole_coupling_size_MHz": 26.5, "highest_NQR_line_MHz": 13.2}, "Nd1": {"Vzz_1e21_V_per_m2": null}, "Nd2": {"Vzz_1e21_V_per_m2": null}, "Cu": {"Vzz_1e21_V_per_m2": -10.9, "asymmetry": 0.0, "Vzz_axis": "along c", "isotope": "63Cu", "quadrupole_coupling_size_MHz": 58.2, "highest_NQR_line_MHz": 29.1}, "Ti": {"Vzz_1e21_V_per_m2": -4.19, "asymmetry": 0.0, "isotope": "49Ti", "quadrupole_coupling_size_MHz": 25.0, "highest_NQR_line_MHz": 5.37}, "O1": {"Vzz_1e21_V_per_m2": 0.33, "asymmetry": 0.0, "isotope": "17O", "quadrupole_coupling_size_MHz": 0.207, "highest_NQR_line_MHz": 0.062}, "O2": {"Vzz_1e21_V_per_m2": 0.44, "asymmetry": 0.0, "isotope": "17O", "quadrupole_coupling_size_MHz": 0.273, "highest_NQR_line_MHz": 0.082}, "O3": {"Vzz_1e21_V_per_m2": -1.54, "asymmetry": 0.93, "isotope": "17O", "quadrupole_coupling_size_MHz": 0.953, "highest_NQR_line_MHz": 0.255}, "O4": {"Vzz_1e21_V_per_m2": 10.4, "asymmetry": 0.31, "isotope": "17O", "quadrupole_coupling_size_MHz": 6.41, "highest_NQR_line_MHz": 1.89}}}, "structure": {"cell": {"a": 3.914, "c": 15.818}, "sites": [["Ba", "2g", 0, 0, 0.2671], ["Nd", "1a", 0, 0, 0], ["Nd", "1b", 0, 0, 0.5], ["Cu", "2h", 0.5, 0.5, 0.3914], ["Ti", "2h", 0.5, 0.5, 0.1263], ["O", "1c", 0.5, 0.5, 0], ["O", "2h", 0.5, 0.5, 0.2431], ["O", "4i", 0, 0.5, 0.1132], ["O", "4i", 0, 0.5, 0.4035]], "relaxed_in": "r²SCAN+U (U = 3 eV on Cu and 1.4 eV on Ti)", "starting_structure": "a measured one from the Crystallography Open Database"}, "ground_state": {"method": "r²SCAN+U", "program": "our DFT code", "energy_above_hull_meV_per_atom": 0, "magnetic_order_without_4f_moments": "antiferromagnetic"}, "notes_on_the_results": {"notes": ["In 10²¹ V/m², Vzz comes out as −0.57 (asymmetry 0.00) at Nd1 and −7.59 (asymmetry 0.00) at Nd2. That isn't given as a value, since the 4f electrons are frozen as a round shell, which leaves out their own gradient.", "By Löwdin's projections, Cu's d orbitals hold 9.33 electrons, and dxy + dx²−y² − (dxz + dyz)/2 − dz² is −0.55, with z along the axis of Vzz. These counts move charge from anions to cations, so they compare only between sites with like neighbours, and to about 0.03 electron. A positive imbalance makes Vzz more positive, but uneven p orbitals, which aren't counted, often outweigh it.", "Where the asymmetry is near 1, Vzz's sign and axis say little.", "The remaining notes are on the crystal's structure and ground state.", "The electrons with a U may settle in several states, and this is the lowest that a search found in this cell."]}, "run_times": {"this_property": ["Our DFT code, r²SCAN+U single point with electric field gradients (38 atoms, 100 k-points, spin-polarised): 62 s on 16 vCPUs (AMD EPYC).", "Our DFT code, r²SCAN+U single point (38 atoms, 100 k-points, spin-polarised): 60 s on 16 vCPUs (AMD EPYC).", "Together these used 33 vCPU-minutes."]}}